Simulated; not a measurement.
{"formula": "Y4CI5", "space_group": "C2/m", "property": "Bader charges", "method": {"name": "r²SCAN+rVV10, with Bader's analysis of the density", "program": "our DFT code", "known_error": "In our tests on over 100 crystals, our DFT code's and VASP's mean charges of an element differed by 0.01 e in the median, and by about 0.3 e at most, in perchlorates, where our DFT code's match a calculation with all the electrons."}, "notes": ["A Bader charge is not an oxidation state: in a salt it's usually smaller, and in an alloy it also counts how the atoms share the space.", "Our own script averages the atoms' charges, and gives any maximum of the density on a bond between two like atoms of a non-metal or metalloid to those atoms.", "Electrons between the atoms, as in an electride, count as an atom's unless the density has a maximum there.", "The values leave out spin–orbit coupling."], "values": {"mean_charges_e": {"Y": 1.61, "C": -2.59, "I": -0.77}, "mean_basin_volumes_Å3": {"Y": 17.0, "C": 22.9, "I": 42.6}}, "structure": {"cell": {"a": 18.557, "b": 3.958, "c": 8.494, "beta": 103.07}, "sites": [["Y", "4i", 0.1332, 0, 0.0671], ["Y", "4i", 0.4996, 0, 0.1905], ["C", "2a", 0, 0, 0], ["I", "2c", 0, 0, 0.5], ["I", "4i", 0.3294, 0, 0.1807], ["I", "4i", 0.3332, 0, 0.6529]], "relaxed_in": "r²SCAN+rVV10", "starting_structure": "a calculated one from the Materials Project"}, "ground_state": {"method": "r²SCAN+rVV10", "program": "our DFT code", "energy_above_hull_meV_per_atom": 0, "magnetic_order": "none"}, "run_times": {"this_property": ["Our DFT code, r²SCAN+rVV10 single point with Bader charges (10 atoms, 360 k-points): 25 s on 16 vCPUs (AMD EPYC)."]}}